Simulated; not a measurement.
{"formula": "SrCa(CO3)2", "space_group": "Pmc2_1", "property": "quasiparticle band gap", "method": {"name": "G₀W₀ from r²SCAN, without phonons or spin–orbit coupling, but for the values that name the coupling", "program": "dft", "known_error": "In our tests on 11 crystals to which it gave over 7 eV, G₀W₀ from r²SCAN missed the measured band gap by 0.45 eV on average and by up to 0.9, and was too wide in all five oxides and too narrow in three of four fluorides."}, "notes": ["For the gap with spin–orbit coupling, each band edge is moved as the coupling moves it in r²SCAN.", "Excitons absorb light below this gap: by some tens of meV in a covalent semiconductor, by up to several tenths of an eV in an oxide, and by 1 to 4 eV where molecular ions or separate groups, such as NO₂⁻ or VO₄³⁻, hold them.", "The DFT code gives the quasiparticle levels, and our own scripts extrapolate them in plane waves and k-points and interpolate them onto a denser mesh of k-points.", "Coordinates of k are in the reciprocal axes of the conventional cell."], "values": {"band_gap_eV": 8.31, "gap_type": "indirect, but nearly direct", "valence_top_at": "zone-boundary point k = (0, 0.5, 0)", "conduction_bottom_at": "Γ", "least_direct_gap_eV": 8.4, "least_direct_gap_at": "Γ", "numerical_error_eV": 0.11, "quasiparticle_weight_at_valence_top": 0.8, "quasiparticle_weight_at_conduction_bottom": 0.87, "gap_between_the_same_states_in_r²SCAN_eV": 5.5, "gap_between_the_same_states_with_bare_exchange_eV": 15.8, "band_gap_with_spin_orbit_eV": 8.31, "least_direct_gap_with_spin_orbit_eV": 8.4}, "structure": {"cell": {"a": 5.246, "b": 6.393, "c": 7.343}, "sites": [["Sr", "2a", 0, 0.1115, 0], ["Ca", "2b", 0.5, 0.4823, 0.2947], ["C", "2a", 0, 0.4139, 0.5835], ["C", "2b", 0.5, 0.0383, 0.3222], ["O", "2a", 0, 0.2436, 0.6702], ["O", "2b", 0.5, 0.1504, 0.881], ["O", "4c", 0.211, 0.4923, 0.041], ["O", "4c", 0.2884, 0.1372, 0.2967]], "relaxed_in": "r²SCAN", "starting_structure": "a calculated one from the Materials Project"}, "ground_state": {"method": "r²SCAN", "program": "dft", "energy_above_hull_meV_per_atom": 3, "band_gap_eV": 5.5, "magnetic_order": "none"}, "notes_on_the_results": {"notes": ["On 32 k-points, with the screening and the empty bands cut off at 100 eV, G₀W₀'s gap is an unconverged 7.67 eV. Extrapolating the mesh, from 16 and 32 points, changes that by 0.00 eV. Extrapolating the basis, by runs with harder PAW files and cutoffs of up to 260 eV on a coarser mesh, and by a remainder that is fitted to higher cutoffs in small cells, changes it by +0.65 eV. The numerical error is about ±0.11 eV, mostly from the basis.", "Leaving out phonons usually makes so wide a gap wider than the real one, but G₀W₀ itself can fall short here, and the two errors then partly cancel: against measured gaps with the phonons' narrowing removed, G₀W₀ from r²SCAN was 0.3 eV too narrow in MgO and 0.9 in LiF.", "Spin–orbit coupling changes r²SCAN's gap by under 0.02 eV."]}, "run_times": {"this_property": ["G₀W₀@r²SCAN quasiparticle energies with their ground state, 4 runs (20 atoms): from 11 s (2 k-points, 623 bands, 100 eV screening cutoff) to 54 s (16 k-points, 623 bands, 100 eV screening cutoff) on 4 vCPUs (AMD EPYC), summing to 2.0 min.", "G₀W₀@r²SCAN quasiparticle energies with their ground state, 2 runs (20 atoms): 21 s (2 k-points, 2,408 bands, 260 eV screening cutoff) and 40 s (32 k-points, 623 bands, 100 eV screening cutoff) on 16 vCPUs (AMD EPYC).", "r²SCAN single point with band energies, 2 runs (20 atoms, 54 k-points): 15 s (bands at 2 k-points) and 17 s (bands at 7 k-points) on 4 vCPUs (AMD EPYC).", "r²SCAN+SOC single point with band energies (20 atoms, 54 k-points, with a search for the band edges over many further k-points): 13 s on 16 vCPUs (AMD EPYC).", "Together these used 30 vCPU-minutes."]}}